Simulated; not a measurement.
{"step": "CHC* → CH* + C*", "face": "β-Mo₂N(001)", "about": "Part of a network of reactions for the thermal atomic layer deposition of Mo2N on itself. The slab was cut from the crystal at rev-vdW-DF2's lattice (a = 4.244, c = 7.987 Å), and is 10.3 Å thick, with its lowest 67% of atoms held and Mo and N outermost. In rev-vdW-DF2 it had the lowest surface energy of 12 endings with the film's own formula, of 8 low-index faces that aren't polar, each in its smallest cell. In rev-vdW-DF2's tests of this slab with Cl, CO and an adatom, a finer k-mesh than the energies' moved an energy of adsorption by up to 0.03 eV (1.3%), a wider cell (where the site was the same) by 0.01 eV (0.4%), and more held layers by 0.01 eV (0.6%), where the percentages are of those energies' mean size. In rev-vdW-DF2 3.5% of the bulk crystal's phonon modes are imaginary, down to 125i cm⁻¹, so it may distort, though this slab didn't. By that functional's static energies this ending would take up more N wherever the film is stable, so a lone fragment here binds to a face that would probably be partly covered. Vibrations are taken on a rigid slab, so by the reduced mass the stretch of a bond to one of its N, other than H's, can be a quarter or more too low. The film is taken to be this form of the crystal, though it may grow in another, or be amorphous.", "method": "Plane-wave PAW DFT in our DFT code. rev-vdW-DF2 made the structures and vibrations, from starts that learned potentials proposed, and r²SCAN+rVV10, optB88-vdW and RPBE are single points on those structures. optB88-vdW is close kin to rev-vdW-DF2, so their agreement shows little, and RPBE has no dispersion, so it binds large fragments too weakly. A star marks what is adsorbed. Each fragment is alone in its cell on a clean face, where a film that grows is crowded and rough. Energies are electronic, with no zero-point energy unless they say so. The slab is Mo72N36, with its lowest 72 atoms held, in a cell of 1.08 nm² by 25 Å, with a dipole correction. Its k-mesh is 2×2 shifted for structures and 3×3 shifted for energies, which are extrapolated from a Gaussian smearing of 0.2 eV. Each energy had a search for lower electronic states. rev-vdW-DF2's also tested for a magnet, and the other methods have spin only where it found one. Wavenumbers are with the slab held still, so by the reduced mass the stretch of a bond to one of its atoms is too low, by up to about half where that atom is much the lighter. Reactants and products are each at their lowest found, and apart, from runs that aren't among those timed here. Atoms count as bonded within 1.22 times the sum of their covalent radii plus 0.1 Å, and hollows of different stacking aren't told apart.", "search": "The learned potential PET-MAD began 18 scans and 40 guesses with the bonds half made, and refined the lowest, which it also tried at 24 other places. Another learned potential climbed from 32 copies of the lowest tops. DFT tried 4 of the lowest paths, and a lower one may exist. Moves between sites and conformers are taken to be faster than the step. One calculator jumped between all these structures, which is the likely cause of any warning on its trajectory's energy.", "known_errors": ["Against 15 barriers of small molecules on Ru, Rh, Ir and NiAl, derived from measurements (three are those of functionals that match molecular beams, one of them RPBE), the mean absolute error was 0.41 eV (46% of the mean size) in rev-vdW-DF2, 0.50 (55%) in r²SCAN+rVV10, 0.35 (39%) in optB88-vdW and 0.16 (18%) in RPBE. On average rev-vdW-DF2 put the 7 from the gas 0.56 eV (77%) too low, the 5 splittings on the surface 0.29 eV (31%) too low and the 3 recombinations 0.28 eV (22%) too high. In rev-vdW-DF2, 29 differences between them of over 0.2 eV (0.87 on average) were 58% off, and 86% had the right sign. So rev-vdW-DF2 missed our pass mark (0.2 eV and 25%, with differences under 50% off and 85% right in sign). RPBE met it. Trends between faces are barely tested. No measured case had a halogen, a precursor or a large ligand, or was on Mo or a silicide.", "A random 162 steps were searched again on PET-MAD alone, about three times as hard and from another seed. In rev-vdW-DF2 its top was over 0.1 eV lower (about 14% of a typical barrier) in 24, and that much higher in 11. Only 10 of the lower ones were converged saddles that lead to the products, and those were at most 0.5 eV lower.", "As a test of the program alone, VASP made r²SCAN+rVV10 single points on the same structures for 1099 steps of smaller fragments without spin. Its barriers differed from our DFT code's by a mean 0.004 eV (0.6% of their mean size), and by at most 0.03."], "outcome": "The top is a saddle that was converged on DFT's forces, with a negative curvature along its mode. DFT relaxations from its two sides gave the structures before and after it. Those could stop at 0.05 eV/Å, so either may be a shelf and no true minimum.", "top_above_the_reactants_eV": {"rev-vdW-DF2": 1.61, "r²SCAN+rVV10": 1.64, "optB88-vdW": 1.69, "RPBE": 1.68, "range": "0.08 eV, 5% of their mean size (0.08 eV without RPBE)"}, "reaction_energy_eV": {"rev-vdW-DF2": -1.18, "r²SCAN+rVV10": -1.19, "optB88-vdW": -1.12, "RPBE": -1.1, "range": "0.09 eV, 8% of their mean size (0.07 eV without RPBE)", "signs": "agree"}, "rates": {"about": "By transition-state theory, at kT/h over the highest in free energy of the top and the two sides, with no tunnelling, diffusion or count of equivalent paths. Where two fragments meet, a constant is per site, and is to be multiplied by both coverages. The adsorbate's atoms vibrate harmonically on a rigid slab, with imaginary modes and those under 50 cm⁻¹ raised to that, which understates the entropy of what is loosely bound.", "°C": [200, 300, 400], "forward": {"rev-vdW-DF2_zero_point_change_to_the_top_eV": -0.02, "rev-vdW-DF2_prefactor_over_the_top_at_300_°C_per_s": "3.0e+12", "log10_rate_constant_per_s": {"rev-vdW-DF2": [-4.5, -1.5, 0.6], "r²SCAN+rVV10": [-4.9, -1.8, 0.3], "optB88-vdW": [-5.3, -2.2, 0.0], "RPBE": [-5.2, -2.1, 0.0], "range": [0.8, 0.7, 0.6], "range_without_RPBE": [0.8, 0.7, 0.6]}}, "backward": {"rev-vdW-DF2_zero_point_change_to_the_top_eV": 0.02, "rev-vdW-DF2_prefactor_over_the_top_at_300_°C_per_s": "6.5e+12", "log10_rate_constant_per_s": {"rev-vdW-DF2": [-17.1, -11.8, -8.2], "r²SCAN+rVV10": [-17.6, -12.3, -8.5], "optB88-vdW": [-17.2, -12.0, -8.3], "RPBE": [-16.9, -11.7, -8.1], "range": [0.7, 0.6, 0.4], "range_without_RPBE": [0.5, 0.5, 0.3]}}}, "in_rev-vdW-DF2": {"apart": {"CHC*": "C to 4 Mo; C to 2 Mo", "CH*": "C to 4 Mo", "C*": "C to 5 Mo"}, "along_the_path": {"before": {"eV_against_the_top_on_the_structures_mesh": -0.45, "parting_C1–C2_Å": 1.51, "bonded": "C to 5 Mo; C to 2 Mo and 1 N"}, "top": {"eV_against_the_top_on_the_structures_mesh": 0.0, "parting_C1–C2_Å": 2.0, "bonded": "C to 5 Mo; C to 2 Mo and 1 N"}, "after": {"eV_against_the_top_on_the_structures_mesh": -1.23, "parting_C1–C2_Å": 3.25, "bonded": "C to 5 Mo; C to 2 Mo and 1 N"}}, "at_the_top": {"bonds_to_the_slab_Å": {"C1–Mo(s)": [2.13, 2.15, 2.15, 2.23, 2.29], "C2–N(s)": [1.41], "C2–Mo(s)": [2.15, 2.18]}, "own_bonds_Å": {"C2–H3": 1.09}, "bader_charge_e": -1.08, "bader_charges_e": {"C1": -1.09, "C2": -0.08, "H3": 0.09}, "work_function_eV": {"clean": 4.15, "with_it": 4.05}, "d_band_centre_of_the_bonded_atoms_when_clean_eV": -0.33, "largest_move_of_a_slab_atom_Å": 0.31, "wavenumbers_cm-1": "96 357 391 458 519 583 738 979 3050", "structure_Å": "C1 0.00 0.00 0.18; C2 0.01 -1.79 1.06; H3 0.00 -1.83 2.16; Mo(s) -0.07 0.12 -2.11; Mo(s) -1.62 -1.35 -0.27; Mo(s) 1.39 1.57 -0.21; Mo(s) -1.44 1.54 -0.27; Mo(s) 1.73 -1.36 -0.21; N(s) -0.10 -2.95 0.26"}}, "doubts": ["Some of these results are doubtful; see the notes after them."], "notes_on_the_results": {"doubts": ["On a rigid slab the saddle has no imaginary mode, so its lowest one is left out of the rates."]}, "run_times": ["a search for a fragment's poses with the learned potential PET-MAD (111 atoms): 173 s on 16 vCPUs (AMD EPYC).", "a search for a step's saddles with the learned potential PET-MAD (111 atoms): 1,543 s on 16 vCPUs (Intel Xeon).", "rev-vdW-DF2 search for a saddle and its ends in our DFT code, with the learned potential PET-MAD choosing the steps, 2 runs (111 atoms): 1,327 to 2,245 s each on 16 vCPUs (AMD EPYC).", "rev-vdW-DF2 relaxation of a slab in our DFT code (108 atoms): 56 s on 16 vCPUs (AMD EPYC).", "rev-vdW-DF2 single point on a slab in our DFT code, with a search for lower electronic states, 3 runs (108 to 111 atoms): 35 to 1,426 s each on 16 vCPUs (AMD EPYC, Intel Xeon).", "r²SCAN+rVV10 single point on a slab in our DFT code, with a search for lower electronic states, 2 runs (108 to 111 atoms): 332 to 1,084 s each on 16 vCPUs (Intel Xeon).", "optB88-vdW single point on a slab in our DFT code, with a search for lower electronic states, 2 runs (108 to 111 atoms): 137 to 247 s each on 16 vCPUs (AMD EPYC, Intel Xeon).", "RPBE single point on a slab in our DFT code, with a search for lower electronic states, 2 runs (108 to 111 atoms): 52 to 180 s each on 16 vCPUs (AMD EPYC, Intel Xeon).", "searches for saddles and their ends with a learned potential, and not DFT (111 atoms): 39 s on one shared H100.", "rev-vdW-DF2 force constants of an adsorbate by finite differences in our DFT code (111 atoms): 896 s on 16 vCPUs (Intel Xeon)."]}